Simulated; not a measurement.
{"formula": "NiB4O7", "space_group": "Cmcm", "property": "lattice thermal conductivity", "of": {"temperature_K": 600}, "method": {"name": "the phonons' Boltzmann equation with three-phonon, four-phonon and isotope scattering but none by spins, and wave-like tunnelling between branches, on forces from r²SCAN+U", "program": "The DFT code, phono3py 4.13 and FourPhonon 1.3, with our own scripts for the force constants", "known_error": "In our test of r²SCAN near 300 K on 44 crystals that are bonded in three dimensions, it lay typically 13% above single crystals' measured values and 50% above polycrystals', and one in ten was off by a factor of 2. None of those was a metal or a magnet, or held hydrogen."}, "notes": ["The crystal is taken as perfectly ordered, and any mixing of its elements on one kind of site, as in a solid solution, would usually lower the conductivity, and greatly if their masses differ widely.", "The conductivity is a mean over directions, for the perfect lattice as it is at 0 K, whether or not that survives to this temperature.", "The force constants were fitted to the forces in 30 randomly displaced supercells, with Born charges found by perturbation theory with PBEsol+U, on the crystal as relaxed in that, with a U of 6.2 eV on Ni.", "The strongest bonds set the cubic forces' share, which says little of a loosely held atom.", "The carriers' medians are weighted by the heat that each mode carries, and that of the free path needn't be the product of the other two. These medians follow whichever modes still carry the heat, so more scattering can raise them.", "Branches are counted from the lowest at each wavevector.", "The phonons' mesh has 294 wavevectors, and a listed mode's share of the heat is that of all its equivalent wavevectors together. The modes nearest Γ also stand for the longer waves that the mesh misses, so their shares, and those of the lowest frequencies, depend on the mesh.", "Tunnelling between branches is in the conductivity, and is left out of the shares of the heat and of the medians.", "The grains' walls are taken to scatter every phonon. The values by axis within one grain have the bulk crystal's tunnelling.", "An element's sites are numbered in the order in which the structure lists them.", "The heat capacity and the diffusivity too are the vibrations' alone.", "Wavevectors q are in the reciprocal axes of the conventional cell.", "The remaining notes are on the crystal's structure and ground state.", "In our tests on oxides of divalent Mn or Ni, the gap in r²SCAN with a U was mostly too narrow, by up to 1.8 eV.", "r²SCAN+U can choose the wrong magnetic order, or give one to a crystal that really has none."], "caution": "The crystal's structure or ground state is in some doubt; see the notes after the results.", "structure": {"cell": {"a": 10.855, "b": 6.361, "c": 5.181}, "sites": [["Ni", "4c", 0, 0.2431, 0.25], ["B", "8e", 0.2017, 0, 0], ["B", "8g", 0.1159, 0.6847, 0.25], ["O", "4c", 0, 0.5675, 0.25], ["O", "8g", 0.2221, 0.5227, 0.25], ["O", "16h", 0.1266, 0.1859, 0.5229]], "relaxed_in": "r²SCAN+U (U = 2.4 eV on Ni)", "starting_structure": "a calculated one from the Materials Project"}, "values": {"conductivity_W_per_m_K": 15, "conductivity_by_axis_W_per_m_K": {"a": 14, "b": 15, "c": 16}, "isotopically_pure_conductivity_W_per_m_K": 15, "conductivity_in_100_nm_grains_W_per_m_K": 10, "conductivity_by_axis_within_one_100_nm_grain_W_per_m_K": {"a": 9.3, "b": 9.5, "c": 11}, "frequency_below_which_heat_is_carried_in_100_nm_grains_cm-1": {"50%": 153, "90%": 599}, "percent_of_heat_by_the_lowest_three_branches_in_100_nm_grains": 59, "lattice_thermal_diffusivity_mm2_per_s": 3.4, "isochoric_heat_capacity_MJ_per_m3_K": 4.43, "heat_carriers": {"median_free_path_nm": 42, "median_speed_km_per_s": 5.4, "median_lifetime_ps": 7.0, "percent_of_heat_capacity_that_carries_half_the_heat": 0.58}, "frequency_below_which_heat_is_carried_cm-1": {"50%": 123, "90%": 471}, "percent_of_heat_by_frequency_cm-1": {"0 to 100": 36, "100 to 200": 39, "200 to 300": 7, "300 to 400": 6, "400 to 500": 3, "500 to 600": 3, "600 to 700": 2, "over 700": 4}, "percent_of_heat_by_branch": {"1": 27, "2": 27, "3": 19, "4": 1, "5": 2, "6": 1, "7 to 72": 23}, "modes_that_carry_the_most_heat": [{"branch": 2, "at": "q = (0, 1/7, 0)", "equivalent_wavevectors": 2, "frequency_cm-1": 49, "speed_km_per_s": 6.3, "lifetime_ps": 62, "percent_of_heat": 4.0}, {"branch": 1, "at": "q = (1/3, 1/7, 0)", "equivalent_wavevectors": 4, "frequency_cm-1": 70, "speed_km_per_s": 5.3, "lifetime_ps": 28, "percent_of_heat": 3.0}, {"branch": 3, "at": "q = (1/3, 0, 0)", "equivalent_wavevectors": 2, "frequency_cm-1": 111, "speed_km_per_s": 10, "lifetime_ps": 11, "percent_of_heat": 2.9}, {"branch": 2, "at": "q = (0, 0, 1/7)", "equivalent_wavevectors": 2, "frequency_cm-1": 58, "speed_km_per_s": 6.1, "lifetime_ps": 35, "percent_of_heat": 2.8}, {"branch": 3, "at": "q = (0, 1/7, 0)", "equivalent_wavevectors": 2, "frequency_cm-1": 70, "speed_km_per_s": 9.1, "lifetime_ps": 21, "percent_of_heat": 2.8}, {"branch": 1, "at": "q = (0, 1/7, 0)", "equivalent_wavevectors": 2, "frequency_cm-1": 42, "speed_km_per_s": 5.7, "lifetime_ps": 50, "percent_of_heat": 2.6}, {"branch": 3, "at": "q = (1/3, 1/7, 0)", "equivalent_wavevectors": 4, "frequency_cm-1": 128, "speed_km_per_s": 9.2, "lifetime_ps": 7.9, "percent_of_heat": 2.5}, {"branch": 1, "at": "q = (1/3, 1/7, 1/7)", "equivalent_wavevectors": 8, "frequency_cm-1": 89, "speed_km_per_s": 5.4, "lifetime_ps": 13, "percent_of_heat": 2.5}], "heat_capacity_weighted_anharmonic_linewidth_percent_of_frequency": 1.4, "cubic_forces_at_classical_thermal_displacements_percent_of_harmonic": 14, "four_phonon_percent_of_heat_carrying_phonons_scattering": 6, "tunnelling_percent_of_conductivity": 8}, "ground_state": {"method": "r²SCAN+U", "program": "dft", "energy_above_hull_meV_per_atom": 5, "magnetic_order": "antiferromagnetic"}, "notes_on_the_results": {"notes": ["The forces are those of the antiferromagnetic state that was calculated, at 0 K. Its spins then have less symmetry than the crystal, so the fit averages the force constants over their domains, and misses the harmonic forces by 0.4%. Heat that the spins carry is left out, and so is their scattering of phonons. That scattering would lower the lattice's part, above all where the spins are disordered. In our test at 300 K, MnF₂, MnO and MnTe, and NiO and Fe₂O₃ with a U, came out at 0.7 to 1.4 times their measured conductivities, but Cr₂O₃ at 3.4 times.", "The conductivity would be 6% higher without four-phonon scattering, and unchanged in the relaxation-time approximation.", "Our own correction for the longest sound waves, which phono3py's mesh samples poorly, gives 15% of the conductivity.", "Tunnelling isn't calculated again for the mean values without four-phonon scattering, with one isotope of each element and in grains, but is held at 1.2 W/(m K).", "By the fitted force constants, the lowest optical mode at Γ is 161 cm⁻¹, with 48% of its kinetic energy on O (35% on O3 and 12% on O2) and 46% on Ni; and the lowest mode of the waves that double the cell, at q = (1/2, 1/2, 0), is 152 cm⁻¹, with 67% of its kinetic energy on Ni and 24% on O (12% on O3).", "A separate calculation of its harmonic spectrum, by frozen waves, found no imaginary mode at its own wavevectors.", "The remaining notes are on the crystal's structure and ground state.", "The crystal lies 5 meV per atom above another structure of this formula, one from OQMD in space group P6_522."]}, "run_times": {"this_property": ["Drawing of randomly displaced supercells: 3 s on 4 vCPUs (Intel Xeon).", "r²SCAN+U single point, 34 runs (spin-polarised): from 27 s (192 atoms, 2 k-points) to 3.0 min (240 atoms, 2×2×2 k-mesh) on 16 vCPUs (AMD EPYC), summing to 36 min.", "PBEsol+U single point, 2 runs (48 atoms, spin-polarised): 10 s (32 k-points) and 30 s (108 k-points) on 16 vCPUs (AMD EPYC).", "PBEsol+U relaxation (48 atoms, 32 k-points, spin-polarised, 5 steps): 18 s on 16 vCPUs (AMD EPYC).", "PBEsol+U single point with band energies, 3 runs (48 atoms, 108 k-points, spin-polarised): from 40 s (bands at 60 k-points) to 69 s (bands at 146 k-points) on 16 vCPUs (AMD EPYC), summing to 2.5 min.", "PBEsol+U DFPT permittivity and Born charges with their ground state (48 atoms, 32 k-points, spin-polarised): 9.5 min on 16 vCPUs (AMD EPYC).", "phono3py and FourPhonon, phonon Boltzmann transport with three-phonon scattering and randomly sampled four-phonon processes, after a fit of force constants to given forces (24 atoms, 294 three-phonon q-points): 6.2 min on 16 vCPUs (AMD EPYC).", "Together these used 15 vCPU-hours."]}}